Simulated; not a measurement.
{"formula": "Hf2ZrIr2CuAl3", "space_group": "Amm2", "property": "electric field gradients and quadrupole couplings", "method": {"name": "r²SCAN", "program": "dft", "known_error": "These runs use's own PAW data, which differ from the ground state's."}, "notes": ["The gradients are for atoms at rest. Vzz is the tensor's principal value of largest size. A coupling is the size of eQVzz/h, for the isotope's tabulated quadrupole moment Q (Stone, IAEA, INDC(NDS)-0833, 2021). A site's number counts its element's sites in the structure's order.", "Spin–orbit coupling is left out, which can move the gradients at and beside Hf and Ir. In our tests it moved some heavy elements' by next to nothing, and Bi's in Bi₂Se₃ by over half."], "caution": "Some of these results are doubtful; see the notes after them.", "structure": {"cell": {"a": 3.397, "b": 12.447, "c": 7.163}, "sites": [["Hf", "4d", 0, 0.2009, 0], ["Zr", "2a", 0, 0, 0.3969], ["Ir", "4e", 0.5, 0.168, 0.2985], ["Cu", "2a", 0, 0, 0.8], ["Al", "2b", 0.5, 0, 0.0545], ["Al", "4e", 0.5, 0.128, 0.6722]], "relaxed_in": "r²SCAN", "starting_structure": "a calculated one from the Open Quantum Materials Database"}, "values": {"sites": {"Hf": {"Vzz_1e21_V_per_m2": 21.0, "asymmetry": 0.19, "isotope": "177Hf", "quadrupole_coupling_size_MHz": 1712, "highest_NQR_line_MHz": 366}, "Zr": {"Vzz_1e21_V_per_m2": 7.98, "asymmetry": 0.11, "isotope": "91Zr", "quadrupole_coupling_size_MHz": 34.0, "highest_NQR_line_MHz": 10.2}, "Ir": {"Vzz_1e21_V_per_m2": 42.7, "asymmetry": 0.03, "Vzz_axis": "along a", "isotope": "191Ir", "quadrupole_coupling_size_MHz": 843, "highest_NQR_line_MHz": 422}, "Cu": {"Vzz_1e21_V_per_m2": 3.79, "asymmetry": 0.06, "isotope": "63Cu", "quadrupole_coupling_size_MHz": 20.2, "highest_NQR_line_MHz": 10.1}, "Al1": {"Vzz_1e21_V_per_m2": 1.58, "asymmetry": 0.76, "isotope": "27Al", "quadrupole_coupling_size_MHz": 5.61, "highest_NQR_line_MHz": 1.54}, "Al2": {"Vzz_1e21_V_per_m2": -1.66, "asymmetry": 0.99, "isotope": "27Al", "quadrupole_coupling_size_MHz": 5.88, "highest_NQR_line_MHz": 1.56}}}, "ground_state": {"method": "r²SCAN", "program": "dft", "energy_above_hull_meV_per_atom": 25, "magnetic_order": "none"}, "notes_on_the_results": {"notes": ["By Löwdin's projections in the DFT code, Ir's d orbitals hold 8.02 electrons, and dxy + dx²−y² − (dxz + dyz)/2 − dz² is +0.04, with z along the axis of Vzz. These counts move charge from anions to cations, so they compare only between sites with like neighbours, and to about 0.03 electron. A positive imbalance makes Vzz more positive, but uneven p orbitals, which aren't counted, often outweigh it.", "The gradient at Ir is less sure than the known error says.", "At Hf, Zr, Cu, Al1 and Al2, a coarser mesh of k-points may change the gradient by up to a quarter, or by 0.04 × 10²¹ V/m² where it is small.", "Where the asymmetry is near 1, Vzz's sign and axis say little."]}, "run_times": {"this_property": ["r²SCAN single point with electric field gradients (9 atoms, 2,688 k-points): 3.0 min on 4 vCPUs (Intel Xeon).", "r²SCAN single point with electric field gradients on a coarser k-mesh as a check (9 atoms, 1,344 k-points): 2.6 min on 4 vCPUs (Intel Xeon).", "r²SCAN single point (9 atoms, 600 k-points): 53 s on 4 vCPUs (AMD EPYC).", "Together these used 26 vCPU-minutes."]}}